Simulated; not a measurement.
{"series": "Ions by the loss of H from MoHX, in the gas", "what_changes": "the ligand X", "about": "These values are gathered from the members' own records, and the series may have further members that aren't given here. A pair of members is compared in the methods that have both. The methods disagree on it if two put it in opposite orders, each by more than any stated margin, and it's otherwise too close to tell if one is within that margin. Signs are counted likewise. A percentage is null where the mean size is within the margin. Agreement between methods doesn't show that they're right.", "quantities": [{"quantity": "the threshold at 0 K of dissociative attachment, with the electron on what is lost, in eV", "methods_and_checks": ["A threshold is the least energy that an electron has to bring for the parts at rest, with no barrier or resonance calculated, and a negative one means that the step gives out energy. Single points in PySCF, in a triple-zeta basis with diffuse functions (quadruple zeta for CCSD(T)), on ωB97X-D3(BJ) structures, with a shared spin–orbit shift and, unless the value is vertical, zero-point energy. A member may never have been made. Each ion has the lowest form that any start reached. Other isomers weren't searched for, and may lie lower. Thresholds of attachment aren't checked against measurements."], "members": [{"member": "e⁻ + MoCpH → MoCp + H⁻ (X = Cp)", "note": "The quintet of MoCpH lies too close to its triplet to be sure of its spin.", "ωB97M-V": 2.35, "PBE0-D3(BJ)": 2.41, "r²SCAN-D4": 2.3, "B2GP-PLYP-D3(BJ)": 2.67, "CCSD(T)": 2.48}, {"member": "e⁻ + Mo(iPrCp)H → Mo(iPrCp) + H⁻ (X = iPrCp, isopropylcyclopentadienyl)", "note": "The quintet of Mo(iPrCp)H lies too close to its triplet to be sure of its spin.", "ωB97M-V": 2.44, "PBE0-D3(BJ)": 2.47, "r²SCAN-D4": 2.36, "B2GP-PLYP-D3(BJ)": 2.74}, {"member": "e⁻ + MoH2 → MoH + H⁻ (X = H)", "ωB97M-V": 1.68, "PBE0-D3(BJ)": 1.72, "r²SCAN-D4": 1.69, "B2GP-PLYP-D3(BJ)": 1.84, "CCSD(T)": 1.66}, {"member": "e⁻ + MoHF → MoF + H⁻ (X = F)", "ωB97M-V": 1.83, "PBE0-D3(BJ)": 1.89, "r²SCAN-D4": 1.85, "B2GP-PLYP-D3(BJ)": 2.02, "CCSD(T)": 1.84}, {"member": "e⁻ + MoHCl → MoCl + H⁻ (X = Cl)", "ωB97M-V": 1.71, "PBE0-D3(BJ)": 1.78, "r²SCAN-D4": 1.76, "B2GP-PLYP-D3(BJ)": 1.89, "CCSD(T)": 1.73}], "agreement": {"margin": 0.05, "all methods": {"on_each_member's_sign": {"agree": 5, "disagree": 0}, "on_each_pair's_order": {"agree": 9, "disagree": 0, "too_close_to_tell": 1}}, "PBE0-D3(BJ) against ωB97M-V": {"on_each_member's_sign": {"agree": 5, "disagree": 0}, "on_each_pair's_order": {"agree": 9, "disagree": 0, "too_close_to_tell": 1}, "mean_difference": 0.052, "mean_absolute_difference_as_percent_of_the_mean_size": 2.6, "mean_absolute_difference_in_changes_between_members_as_percent_of_their_mean_size": 4.6}, "r²SCAN-D4 against ωB97M-V": {"on_each_member's_sign": {"agree": 5, "disagree": 0}, "on_each_pair's_order": {"agree": 9, "disagree": 0, "too_close_to_tell": 1}, "mean_difference": -0.01, "mean_absolute_difference_as_percent_of_the_mean_size": 2.1, "mean_absolute_difference_in_changes_between_members_as_percent_of_their_mean_size": 15.3}, "B2GP-PLYP-D3(BJ) against ωB97M-V": {"on_each_member's_sign": {"agree": 5, "disagree": 0}, "on_each_pair's_order": {"agree": 9, "disagree": 0, "too_close_to_tell": 1}, "mean_difference": 0.23, "mean_absolute_difference_as_percent_of_the_mean_size": 11.5, "mean_absolute_difference_in_changes_between_members_as_percent_of_their_mean_size": 20.4}, "CCSD(T) against ωB97M-V": {"on_each_member's_sign": {"agree": 4, "disagree": 0}, "on_each_pair's_order": {"agree": 5, "disagree": 0, "too_close_to_tell": 1}, "mean_difference": 0.035, "mean_absolute_difference_as_percent_of_the_mean_size": 2.4, "mean_absolute_difference_in_changes_between_members_as_percent_of_their_mean_size": 21.6}}}, {"quantity": "the threshold at 0 K of dissociative ionisation, in eV", "methods_and_checks": ["A threshold is the least energy that an electron has to bring for the parts at rest, with no barrier or resonance calculated, and a negative one means that the step gives out energy. Single points in PySCF, in a triple-zeta basis with diffuse functions (quadruple zeta for CCSD(T)), on ωB97X-D3(BJ) structures, with a shared spin–orbit shift and, unless the value is vertical, zero-point energy. A member may never have been made. Each ion has the lowest form that any start reached. Other isomers weren't searched for, and may lie lower. The check that follows covers only the members that are marked as within it. On 16 measured thresholds of dissociative ionisation (of halomethanes, three hydrides and three carbonyls), ωB97M-V is off by a mean of 0.25 eV (2.1%), which passes the limit of 3% that was set beforehand, as do its trends."], "members": [{"member": "e⁻ + MoCpH → MoCp⁺ + H + 2 e⁻ (X = Cp)", "note": "The quintet of MoCpH lies too close to its triplet to be sure of its spin.", "ωB97M-V": 8.86, "PBE0-D3(BJ)": 8.78, "r²SCAN-D4": 8.91, "B2GP-PLYP-D3(BJ)": 8.81, "CCSD(T)": 8.97}, {"member": "e⁻ + Mo(iPrCp)H → Mo(iPrCp)⁺ (rearranged) + H + 2 e⁻ (X = iPrCp, isopropylcyclopentadienyl)", "note": "Mo(iPrCp)⁺ has 1 new Mo–C contact at a bonding distance (2.53 Å). So this value isn't comparable with an intact ion's. The quintet of Mo(iPrCp)H lies too close to its triplet to be sure of its spin.", "ωB97M-V": 8.63, "PBE0-D3(BJ)": 8.54, "r²SCAN-D4": 8.66, "B2GP-PLYP-D3(BJ)": 8.56}, {"member": "e⁻ + MoH2 → MoH⁺ + H + 2 e⁻ (X = H)", "ωB97M-V": 9.92, "PBE0-D3(BJ)": 10.02, "r²SCAN-D4": 10.29, "B2GP-PLYP-D3(BJ)": 9.9, "CCSD(T)": 10.03}, {"member": "e⁻ + MoHF → MoF⁺ + H + 2 e⁻ (X = F)", "ωB97M-V": 10.46, "PBE0-D3(BJ)": 10.52, "r²SCAN-D4": 10.79, "B2GP-PLYP-D3(BJ)": 10.43, "CCSD(T)": 10.57}, {"member": "e⁻ + MoHCl → MoCl⁺ + H + 2 e⁻ (X = Cl)", "ωB97M-V": 10.47, "PBE0-D3(BJ)": 10.5, "r²SCAN-D4": 10.75, "B2GP-PLYP-D3(BJ)": 10.43, "CCSD(T)": 10.59}], "agreement": {"margin": 0.05, "all methods": {"on_each_member's_sign": {"agree": 5, "disagree": 0}, "on_each_pair's_order": {"agree": 9, "disagree": 0, "too_close_to_tell": 1}}, "PBE0-D3(BJ) against ωB97M-V": {"on_each_member's_sign": {"agree": 5, "disagree": 0}, "on_each_pair's_order": {"agree": 9, "disagree": 0, "too_close_to_tell": 1}, "mean_difference": 0.004, "mean_absolute_difference_as_percent_of_the_mean_size": 0.7, "mean_absolute_difference_in_changes_between_members_as_percent_of_their_mean_size": 9.8}, "r²SCAN-D4 against ωB97M-V": {"on_each_member's_sign": {"agree": 5, "disagree": 0}, "on_each_pair's_order": {"agree": 9, "disagree": 0, "too_close_to_tell": 1}, "mean_difference": 0.212, "mean_absolute_difference_as_percent_of_the_mean_size": 2.2, "mean_absolute_difference_in_changes_between_members_as_percent_of_their_mean_size": 18.2}, "B2GP-PLYP-D3(BJ) against ωB97M-V": {"on_each_member's_sign": {"agree": 5, "disagree": 0}, "on_each_pair's_order": {"agree": 9, "disagree": 0, "too_close_to_tell": 1}, "mean_difference": -0.042, "mean_absolute_difference_as_percent_of_the_mean_size": 0.4, "mean_absolute_difference_in_changes_between_members_as_percent_of_their_mean_size": 2.3}, "CCSD(T) against ωB97M-V": {"on_each_member's_sign": {"agree": 4, "disagree": 0}, "on_each_pair's_order": {"agree": 5, "disagree": 0, "too_close_to_tell": 1}, "mean_difference": 0.112, "mean_absolute_difference_as_percent_of_the_mean_size": 1.1, "mean_absolute_difference_in_changes_between_members_as_percent_of_their_mean_size": 0.6}}}, {"quantity": "the threshold at 0 K of dissociative attachment, with the electron on what remains, in eV", "methods_and_checks": ["A threshold is the least energy that an electron has to bring for the parts at rest, with no barrier or resonance calculated, and a negative one means that the step gives out energy. Single points in PySCF, in a triple-zeta basis with diffuse functions (quadruple zeta for CCSD(T)), on ωB97X-D3(BJ) structures, with a shared spin–orbit shift and, unless the value is vertical, zero-point energy. A member may never have been made. Each ion has the lowest form that any start reached. Other isomers weren't searched for, and may lie lower. Thresholds of attachment aren't checked against measurements."], "members": [{"member": "e⁻ + MoCpH → MoCp⁻ + H (X = Cp)", "note": "The quintet of MoCpH lies too close to its triplet to be sure of its spin.", "ωB97M-V": 2.17, "PBE0-D3(BJ)": 2.03, "r²SCAN-D4": 1.92, "B2GP-PLYP-D3(BJ)": 2.23, "CCSD(T)": 2.08}, {"member": "e⁻ + Mo(iPrCp)H → Mo(iPrCp)⁻ + H (X = iPrCp, isopropylcyclopentadienyl)", "note": "The quintet of Mo(iPrCp)H lies too close to its triplet to be sure of its spin.", "ωB97M-V": 2.23, "PBE0-D3(BJ)": 2.09, "r²SCAN-D4": 1.97, "B2GP-PLYP-D3(BJ)": 2.3}, {"member": "e⁻ + MoH2 → MoH⁻ + H (X = H)", "note": "The methods disagree on the spin of MoH⁻: the septet is lower in PBE0-D3(BJ) and r²SCAN-D4, by up to 0.05 eV. The relaxed MoH⁻ is taken as the quintet in every method. In the reference determinant of CCSD(T), MoH⁻ is a mixture of spins (⟨S²⟩ is 6.57, against 6.00 for a pure quintet), which makes CCSD(T) and B2GP-PLYP-D3(BJ) less sure.", "ωB97M-V": 1.91, "PBE0-D3(BJ)": 1.95, "r²SCAN-D4": 2.01, "B2GP-PLYP-D3(BJ)": 1.93, "CCSD(T)": 1.81}, {"member": "e⁻ + MoHF → MoF⁻ + H (X = F)", "note": "The methods disagree on the spin of MoF⁻: the septet is lower in r²SCAN-D4, by up to 0.07 eV. The relaxed MoF⁻ is taken as the quintet in every method.", "ωB97M-V": 1.72, "PBE0-D3(BJ)": 1.83, "r²SCAN-D4": 1.92, "B2GP-PLYP-D3(BJ)": 1.73, "CCSD(T)": 1.62}, {"member": "e⁻ + MoHCl → MoCl⁻ + H (X = Cl)", "note": "The quintet of MoCl⁻ lies too close to its septet to be sure of its spin.", "ωB97M-V": 1.35, "PBE0-D3(BJ)": 1.22, "r²SCAN-D4": 1.26, "B2GP-PLYP-D3(BJ)": 1.32, "CCSD(T)": 1.22}], "agreement": {"margin": 0.05, "all methods": {"on_each_member's_sign": {"agree": 5, "disagree": 0}, "on_each_pair's_order": {"agree": 5, "disagree": 1, "too_close_to_tell": 4}}, "PBE0-D3(BJ) against ωB97M-V": {"on_each_member's_sign": {"agree": 5, "disagree": 0}, "on_each_pair's_order": {"agree": 10, "disagree": 0}, "mean_difference": -0.052, "mean_absolute_difference_as_percent_of_the_mean_size": 6.0, "mean_absolute_difference_in_changes_between_members_as_percent_of_their_mean_size": 30.8}, "r²SCAN-D4 against ωB97M-V": {"on_each_member's_sign": {"agree": 5, "disagree": 0}, "on_each_pair's_order": {"agree": 5, "disagree": 1, "too_close_to_tell": 4}, "mean_difference": -0.06, "mean_absolute_difference_as_percent_of_the_mean_size": 9.6, "mean_absolute_difference_in_changes_between_members_as_percent_of_their_mean_size": 57.5}, "B2GP-PLYP-D3(BJ) against ωB97M-V": {"on_each_member's_sign": {"agree": 5, "disagree": 0}, "on_each_pair's_order": {"agree": 10, "disagree": 0}, "mean_difference": 0.026, "mean_absolute_difference_as_percent_of_the_mean_size": 2.0, "mean_absolute_difference_in_changes_between_members_as_percent_of_their_mean_size": 11.3}, "CCSD(T) against ωB97M-V": {"on_each_member's_sign": {"agree": 4, "disagree": 0}, "on_each_pair's_order": {"agree": 6, "disagree": 0}, "mean_difference": -0.105, "mean_absolute_difference_as_percent_of_the_mean_size": 5.9, "mean_absolute_difference_in_changes_between_members_as_percent_of_their_mean_size": 4.5}}}]}